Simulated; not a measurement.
{"formula": "CoNiIr4", "space_group": "Cmc2_1", "property": "Mössbauer parameters", "of": {"nucleus": "193Ir"}, "method": {"name": "r²SCAN", "program": "dft", "known_error": "These runs use the DFT code's usual PAW data, as the ground state did."}, "notes": ["The hyperfine field rests on the calculated magnetic order, leaves out its orbital and dipolar parts, which can be as large, and isn't given as a value. It has hardly been tested at this nucleus, and may be several times off.", "Spin–orbit coupling is left out, which can move the gradients at and beside Ir. In our tests it moved some heavy elements' by next to nothing, and Bi's in Bi₂Se₃ by over half.", "The gradients are those of the magnetic state, whose order, uneven filling of the orbitals or slight distortion can give a site a gradient or an asymmetry that the structure's symmetry forbids.", "The remaining notes are on the crystal's structure and ground state.", "r²SCAN puts the magnetic metals Cr, Fe and Co too low in energy beside many of their compounds, so one that has been made can seem unstable, most of all where that element is among its competing phases.", "r²SCAN can give a metal moments that are too large, or that the real one lacks, and can choose the wrong order."], "values": {"sites": {"Ir1": {"isomer_shift_mm_per_s": 0.42, "quadrupole_splitting_mm_per_s": 0.59, "Vzz_1e21_V_per_m2": 3.78, "asymmetry": 0.32, "Vzz_axis": "along b", "contact_hyperfine_field_T": null}, "Ir2": {"isomer_shift_mm_per_s": 0.49, "quadrupole_splitting_mm_per_s": 1.08, "Vzz_1e21_V_per_m2": 6.96, "asymmetry": 0.25, "Vzz_axis": "along a", "contact_hyperfine_field_T": null}, "Ir3": {"isomer_shift_mm_per_s": 0.54, "quadrupole_splitting_mm_per_s": 1.05, "Vzz_1e21_V_per_m2": 6.82, "asymmetry": 0.11, "Vzz_axis": "along a", "contact_hyperfine_field_T": null}, "Ir4": {"isomer_shift_mm_per_s": 0.4, "quadrupole_splitting_mm_per_s": 0.84, "Vzz_1e21_V_per_m2": 5.44, "asymmetry": 0.03, "Vzz_axis": "at 46° to its shortest bond (to Co)", "contact_hyperfine_field_T": null}}, "mean_isomer_shift_mm_per_s": 0.46}, "structure": {"cell": {"a": 3.75, "b": 11.136, "c": 7.573}, "sites": [["Co", "4a", 0, 0.1653, 0], ["Ni", "4a", 0, 0.3342, 0.2497], ["Ir", "4a", 0, 0.0009, 0.7498], ["Ir", "4a", 0, 0.1712, 0.4995], ["Ir", "4a", 0, 0.3308, 0.7514], ["Ir", "4a", 0, 0.4997, 0.5002]], "relaxed_in": "r²SCAN", "starting_structure": "a calculated one from the Alexandria database"}, "ground_state": {"method": "r²SCAN", "program": "dft", "energy_above_hull_meV_per_atom": 57, "magnetic_order": "antiferromagnetic"}, "notes_on_the_results": {"notes": ["The parameters are for atoms at rest. Velocities are for the γ ray of 73 keV. The splitting has the sign of eQVzz, for the ground level's tabulated quadrupole moment Q of +751 mb (Stone, IAEA, INDC(NDS)-0833, 2021). A site's number counts its element's sites in the structure's order.", "At Ir1 the calculation gives a contact hyperfine field of size 6.7 T.", "At Ir2 the calculation gives a contact hyperfine field of size 21.9 T.", "At Ir3 the calculation gives a contact hyperfine field of size 26.3 T.", "At Ir4 the calculation gives a contact hyperfine field of size 16.9 T.", "By Löwdin's projections in the DFT code, Ir2's d orbitals hold 7.91 electrons, and dxy + dx²−y² − (dxz + dyz)/2 − dz² is +0.01, with z along the axis of Vzz; Ir3's d orbitals hold 7.90 electrons, and dxy + dx²−y² − (dxz + dyz)/2 − dz² is +0.01, with z along the axis of Vzz; Ir4's d orbitals hold 7.92 electrons, and dxy + dx²−y² − (dxz + dyz)/2 − dz² is −0.05, with z along the axis of Vzz. These counts move charge from anions to cations, so they compare only between sites with like neighbours, and to about 0.03 electron. A positive imbalance makes Vzz more positive, but uneven p orbitals, which aren't counted, often outweigh it.", "The isomer shift is against Ir metal, from the density at the nucleus by a straight line that is fitted to the measured shifts of 7 sites. So few sites make the known error itself unsure, and five of them are complex ions, which we calculated in salts of our own choice."]}, "run_times": {"this_property": ["r²SCAN single point with electric field gradients (24 atoms, 576 k-points, spin-polarised): 12 min on 16 vCPUs (Intel Xeon).", "r²SCAN single point with electric field gradients on a coarser k-mesh as a check (24 atoms, 300 k-points, spin-polarised): 2.6 min on 16 vCPUs (Intel Xeon).", "r²SCAN single point (24 atoms, 320 k-points, spin-polarised): 3.6 min on 16 vCPUs (AMD EPYC).", "Together these used 4.9 vCPU-hours."]}}